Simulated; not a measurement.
{"formula": "BaZnBe2(BO3)2F2", "space_group": "P-3", "property": "electronic permittivity and Born charges", "method": {"name": "HSE06 perturbation theory, with the ions held, on the structure from r²SCAN", "program": "dft", "known_error": "In our tests of HSE06 on 19 crystals without moments, the electronic permittivity was typically 2% from the measured one, and at worst 35% too low."}, "notes": ["The indices and the reflectance, at normal incidence, hold well below the gap and above the vibrations, and the polarisability is by Clausius and Mossotti's relation. A single permittivity is a mean over directions, and the single index and the reflectance follow from the mean electronic permittivity. The principal indices are listed lowest first, and the birefringence is their spread.", "Tensors have x along a and y in the plane of a and b, and a Born tensor is that of the atom at its site's listed position, with a row for each direction of the field.", "The structure's stability wasn't tested in HSE06.", "The remaining notes are on the crystal's structure and ground state.", "The gap in r²SCAN is typically 20 to 30% too narrow, by our tests."], "values": {"electronic_permittivity": 2.82, "refractive_index": 1.68, "principal_refractive_indices": [1.638, 1.698, 1.698], "birefringence": 0.06, "reflectance_below_the_gap": 0.064, "electronic_polarisability_Å3_per_formula_unit": 12.7, "electronic_permittivity_tensor": [[2.88, 0, 0], [0, 2.88, 0], [0, 0, 2.68]], "born_charges_e": [{"site": "Ba", "mean": 2.78, "tensor": [[2.76, 0.04, 0], [-0.04, 2.76, 0], [0, 0, 2.83]]}, {"site": "Zn", "mean": 2.35, "tensor": [[2.37, 0.14, 0], [-0.14, 2.37, 0], [0, 0, 2.3]]}, {"site": "Be", "mean": 1.92, "tensor": [[2.01, -0.09, 0], [0.09, 2.01, 0], [0, 0, 1.75]]}, {"site": "B", "mean": 2.14, "tensor": [[2.82, -0.12, 0], [0.12, 2.82, 0], [0, 0, 0.79]]}, {"site": "O", "mean": -1.78, "tensor": [[-1.97, -0.39, 0.12], [-0.46, -2.15, -0.1], [0.13, -0.03, -1.23]]}, {"site": "F", "mean": -1.28, "tensor": [[-1.22, 0.02, 0], [-0.02, -1.22, 0], [0, 0, -1.41]]}]}, "structure": {"cell": {"a": 4.598, "c": 7.686}, "sites": [["Ba", "1a", 0, 0, 0], ["Zn", "1b", 0, 0, 0.5], ["Be", "2d", "1/3", "2/3", 0.2758], ["B", "2d", "1/3", "2/3", 0.6715], ["O", "6g", 0.0263, 0.375, 0.6719], ["F", "2d", "1/3", "2/3", 0.0652]], "relaxed_in": "r²SCAN", "starting_structure": "a calculated one from the Open Quantum Materials Database"}, "ground_state": {"method": "r²SCAN", "program": "dft", "energy_above_hull_meV_per_atom": 0, "magnetic_order": "none"}, "run_times": {"this_property": ["HSE06 single point (14 atoms, 32 k-points): 11 s on 16 vCPUs (AMD EPYC).", "HSE06 DFPT permittivity and Born charges with their ground state (14 atoms, 32 k-points, further k-points of its own for the field's response): 37 s on 16 vCPUs (AMD EPYC).", "Together these used 13 vCPU-minutes."]}}